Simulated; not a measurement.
{"material": "amorphous Zn₇₄Sn₁₉Ga₇ oxide", "family": "amorphous oxide semiconductors", "design": {"base": "Zn", "second": "Ga", "second_percent": 7, "third": "Sn", "third_percent": 19, "fourth": null, "fourth_percent": 0}, "nominal_atomic_percent": {"Ga": 3.15, "O": 55.06, "Sn": 8.54, "Zn": 33.26}, "method": "One cell of this glass, which learned potentials quenched from the melt and DFT then relaxed. One cell's values scatter about the glass's. Springs kept the hot anions from pairing. So fast a quench leaves more disorder than a real glass has, and the composition may really crystallise or unmix. VASP then calculated the cells in r²SCAN+rVV10 at one k-point, without spin. A cell counts as relaxed if no force is over 0.15 eV/Å. A learned potential proposes how the ions follow a strain or a field, and directions in which it slides are pinned. That can leave one cell's modulus a fifth too high. The moduli are Voigt's averages, an upper bound. Neighbours are counted within 1.32 times the cation's usual distance to its three nearest anions, and their means are over the cations. The mean bond length averages each kind of bond's median. The formation energy is from the elements' crystals and molecules, whose runs had their own cutoff and k-meshes, with no correction. The electrons' responses are plain r²SCAN's. ε∞ is from our DFT code, by perturbation theory on a 3×3×3 mesh, with the cells as VASP had relaxed them. The ions' part of κ is VASP's, with Born charges from a finite field at one k-point. The spectrum is VASP's, of independent electrons on a 3×3×3 mesh, with the empty bands raised by HSE06's shift. Tauc's line is fitted where α is 30,000 to 200,000 per cm, and no gap is given where it ends well below the cells' lowest transitions. The index is at 633 nm, from our DFT code's ε∞, with that spectrum's dispersion.", "check_against_measurements": {"summary": "Against measurements on dense films and bulk glasses of oxides and oxynitrides, this method's mean error, and its root-mean-square error in a change, were: density 1% low and 5% (45 cases); Young's modulus 18% low and 21% (29 cases); index 1% high and 3% (34 cases); dielectric constant κ 3% low and 37% (76 cases); Tauc gap 13% low and 23% (31 cases, and 1 with no value). Over amorphous materials of all sorts, they were 1% high and 2% for 50 bond lengths, and 1% high and 13% for 53 coordination numbers. No formation energy or thermal conductivity was compared. Those cases had ε∞ from VASP's finite field at one k-point, so the index and κ with our DFT code's ε∞ haven't been compared with measurements.", "properties": {"density": {"bar": "met", "least_change_taken_as_resolved": "12%"}, "Young's modulus": {"bar": "missed, with an error in a change of 21% (23% among films), against a bar of 11% and 64% for predicting no change", "least_change_taken_as_resolved": "26%"}, "refractive index": {"bar": "missed, with an error in a change of 4.1% among films, against a bar of 3.5% and 19% for predicting no change", "least_change_taken_as_resolved": "7%"}, "dielectric constant κ": {"bar": "missed, with an error in a change of 37% (45% among films), against a bar of 15% and 90% for predicting no change", "least_change_taken_as_resolved": "57%"}, "mean bond length": {"bar": "missed, with an error in a change of 2.7% among films, against a bar of 2% and 22% for predicting no change", "least_change_taken_as_resolved": "4%"}, "mean coordination number": {"bar": "missed, with an error in a change of 13% (15% among films), against a bar of 10% and 69% for predicting no change", "least_change_taken_as_resolved": "17%"}}}, "atoms_in_the_cell": {"Ga": 2, "O": 54, "Sn": 9, "Zn": 33}, "density_g_per_cm3": 5.593, "youngs_modulus_gpa": 83.384, "mean_coordination": 4.364, "mean_bond_length_angstrom": 1.99, "formation_energy_ev_per_atom": -1.608, "static_dielectric_constant": 12.022, "refractive_index": 2.089, "bulk_modulus_gpa": 89.13, "shear_modulus_gpa": 31.019, "electronic_dielectric_constant": 4.089, "hse06_gap_between_levels_at_gamma_ev": 2.353, "failures": [], "structure_from_the_learned_potential": {"cubic_cell_side_angstrom": 10.807, "positions_angstrom": {"Ga": [[7.923, 4.005, 4.463], [7.172, 8.008, 9.356]], "O": [[3.796, 7.029, 2.939], [3.604, 4.192, 4.074], [1.822, 7.93, 5.263], [4.284, 2.213, 1.461], [6.327, 0.117, 6.142], [6.619, 7.568, 0.25], [1.076, 5.355, 2.792], [6.473, 1.402, 8.628], [8.278, 6.674, 8.779], [8.678, 4.784, 2.754], [5.505, 8.678, 8.637], [8.497, 10.68, 4.0], [0.361, 10.728, 4.197], [0.222, 10.375, 7.369], [9.524, 3.047, 4.666], [2.831, 10.795, 6.409], [3.106, 10.249, 2.988], [10.358, 3.467, 1.027], [3.754, 2.473, 9.082], [8.526, 5.541, 5.37], [6.462, 3.387, 3.515], [8.958, 1.032, 6.712], [8.905, 9.889, 1.386], [6.681, 3.472, 6.057], [9.881, 7.771, 4.137], [8.021, 8.696, 6.241], [8.043, 9.596, 8.968], [4.618, 5.837, 9.17], [2.979, 8.021, 0.186], [2.099, 5.135, 8.303], [4.587, 1.323, 4.256], [5.108, 8.852, 5.078], [6.321, 10.232, 2.702], [1.037, 2.225, 6.501], [1.132, 1.925, 9.092], [10.661, 6.949, 7.237], [7.121, 7.758, 3.279], [7.422, 2.097, 1.21], [9.407, 1.34, 9.785], [2.503, 7.825, 8.331], [2.666, 4.865, 0.478], [3.606, 3.007, 6.467], [2.92, 10.712, 9.158], [4.58, 10.655, 0.438], [5.334, 5.173, 1.555], [10.722, 8.999, 9.814], [1.003, 5.03, 5.612], [7.345, 4.193, 10.287], [0.916, 8.512, 2.313], [9.535, 3.672, 7.835], [0.556, 6.446, 10.417], [3.804, 6.287, 6.329], [1.266, 2.532, 3.523], [1.624, 1.01, 0.93]], "Sn": [[2.013, 3.406, 5.095], [4.674, 0.46, 2.41], [2.626, 6.308, 9.903], [5.078, 3.134, 4.919], [6.984, 9.474, 4.706], [10.319, 1.799, 7.946], [3.284, 1.336, 10.672], [1.779, 6.528, 6.817], [2.601, 1.467, 7.701]], "Zn": [[3.845, 4.24, 8.196], [6.363, 10.392, 8.071], [9.324, 10.249, 10.328], [1.269, 9.838, 5.664], [3.786, 7.504, 4.801], [4.555, 7.321, 7.704], [4.123, 9.236, 9.989], [7.432, 1.997, 10.08], [10.014, 4.492, 6.166], [0.19, 1.952, 0.078], [7.953, 0.637, 2.295], [8.463, 3.891, 1.065], [5.867, 3.34, 1.675], [9.152, 9.867, 7.259], [9.259, 7.277, 5.973], [1.416, 9.495, 8.646], [10.085, 9.456, 3.113], [0.835, 7.028, 3.688], [3.222, 5.158, 2.332], [10.593, 3.812, 3.065], [8.368, 4.77, 8.792], [1.585, 0.715, 2.894], [8.638, 6.521, 3.456], [7.164, 1.822, 6.879], [2.894, 8.546, 2.122], [9.806, 1.135, 4.874], [0.701, 8.217, 0.526], [4.456, 10.614, 5.535], [5.94, 5.627, 10.595], [5.67, 6.74, 2.562], [7.303, 8.792, 1.556], [10.152, 7.199, 9.064], [0.747, 4.967, 0.871]]}}, "structure_relaxed_by_dft": {"cubic_cell_side_angstrom": 10.789, "positions_angstrom": {"Ga": [[7.904, 3.995, 4.456], [7.149, 8.005, 9.334]], "O": [[3.793, 7.006, 2.927], [3.602, 4.199, 4.073], [1.831, 7.91, 5.257], [4.257, 2.224, 1.464], [6.309, 0.139, 6.112], [6.604, 7.561, 0.258], [1.073, 5.338, 2.786], [6.44, 1.414, 8.605], [8.255, 6.665, 8.753], [8.643, 4.78, 2.739], [5.487, 8.673, 8.614], [8.49, 10.666, 4.005], [0.367, 10.707, 4.199], [0.223, 10.355, 7.356], [9.511, 3.041, 4.652], [2.819, 10.761, 6.413], [3.119, 10.214, 2.999], [10.335, 3.45, 1.027], [3.758, 2.472, 9.069], [8.504, 5.536, 5.365], [6.448, 3.341, 3.512], [8.939, 1.036, 6.708], [8.9, 9.884, 1.392], [6.66, 3.496, 6.06], [9.878, 7.754, 4.138], [8.007, 8.693, 6.241], [8.016, 9.6, 8.957], [4.61, 5.837, 9.149], [2.971, 8.005, 0.179], [2.089, 5.112, 8.287], [4.539, 1.329, 4.25], [5.106, 8.814, 5.108], [6.311, 10.219, 2.717], [1.036, 2.221, 6.486], [1.134, 1.94, 9.079], [10.639, 6.895, 7.224], [7.113, 7.75, 3.282], [7.407, 2.09, 1.206], [9.385, 1.352, 9.763], [2.497, 7.803, 8.307], [2.669, 4.833, 0.468], [3.601, 2.991, 6.459], [2.918, 10.695, 9.15], [4.599, 10.646, 0.438], [5.333, 5.162, 1.556], [10.7, 8.988, 9.791], [1.009, 5.025, 5.586], [7.319, 4.182, 10.26], [0.921, 8.506, 2.313], [9.518, 3.676, 7.816], [0.56, 6.437, 10.401], [3.803, 6.245, 6.312], [1.276, 2.52, 3.5], [1.626, 0.978, 0.926]], "Sn": [[2.008, 3.396, 5.076], [4.669, 0.469, 2.408], [2.622, 6.286, 9.886], [5.064, 3.125, 4.921], [6.97, 9.465, 4.706], [10.304, 1.81, 7.93], [3.285, 1.337, 10.654], [1.782, 6.506, 6.802], [2.6, 1.464, 7.69]], "Zn": [[3.849, 4.233, 8.177], [6.335, 10.386, 8.04], [9.308, 10.245, 10.312], [1.264, 9.801, 5.654], [3.792, 7.468, 4.786], [4.547, 7.321, 7.666], [4.124, 9.22, 9.98], [7.412, 1.991, 10.058], [10.006, 4.52, 6.164], [0.19, 1.935, 0.083], [7.938, 0.65, 2.306], [8.446, 3.891, 1.049], [5.859, 3.332, 1.664], [9.132, 9.864, 7.264], [9.237, 7.273, 5.973], [1.424, 9.47, 8.63], [10.065, 9.441, 3.114], [0.852, 7.013, 3.679], [3.22, 5.129, 2.323], [10.565, 3.797, 3.06], [8.325, 4.764, 8.75], [1.593, 0.695, 2.896], [8.632, 6.512, 3.45], [7.158, 1.837, 6.863], [2.898, 8.526, 2.113], [9.802, 1.133, 4.875], [0.701, 8.212, 0.524], [4.429, 10.581, 5.515], [5.926, 5.622, 10.577], [5.67, 6.732, 2.554], [7.301, 8.785, 1.56], [10.132, 7.19, 9.047], [0.743, 4.949, 0.866]]}}, "run_times": ["r²SCAN response to a field in our DFT code, 4 runs (98 to 100 atoms): 27 to 33 s each on one H100."]}